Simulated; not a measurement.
{"formula": "Sr2NiRh", "space_group": "Amm2", "property": "altermagnetism and spin splitting", "method": {"name": "r²SCAN", "program": "dft", "known_error": "Its classing of a given order agreed with a second analysis for all 137 antiferromagnets in our tests, so it is as sure as the calculated order and structure."}, "caution": "The crystal's structure or ground state is in some doubt; see the notes after the results.", "values": {"is_altermagnet": false, "largest_spin_moment_within_a_sphere_μB": 0.49}, "structure": {"cell": {"a": 4.352, "b": 4.64, "c": 10.516}, "sites": [["Sr", "2a", 0, 0, 0], ["Sr", "2b", 0.5, 0, 0.2896], ["Ni", "2a", 0, 0, 0.6848], ["Rh", "2b", 0.5, 0, 0.607]], "relaxed_in": "r²SCAN", "starting_structure": "a calculated one from the Alexandria database"}, "ground_state": {"method": "r²SCAN", "program": "dft", "energy_above_hull_meV_per_atom": 43, "magnetic_order": "antiferromagnetic"}, "notes_on_the_results": {"notes": ["In the calculated order, spins are parallel out to 4.35 Å, and opposed in all of the Ni–Ni pairs at 4.64 Å and in all of the Rh–Rh pairs at 4.64 Å. The real crystal's pattern can be another.", "It isn't an altermagnet, since a translation takes one spin's atoms to the other's, which makes the two spins' bands the same at every k-point. None of the orders that were searched is one.", "The remaining notes are on the crystal's structure and ground state.", "The crystal lies 43 meV per atom above another structure of this formula, one from Alexandria in space group R3m.", "DFT often gives a metal weak moments that the real one lacks, so this one's may not be real."]}}